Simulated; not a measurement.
{"material": "amorphous Co₅₃Hf₁₈Ni₁₇Fe₁₂", "nominal_atomic_percent": {"Co": 53.0, "Fe": 12.0, "Hf": 18.0, "Ni": 17.0}, "how_its_cells_were_made": "The learned potential PET-OMat-S 1.0 cooled 4 melts of about 100 atoms (starting temperature 1700 to 1900 K) at 15 to 41 K/ps, with its pressure corrected to DFT's, to 45% of their starting temperature, and then to 300 K in a few ps. VASP, in r²SCAN at one k-point, with collinear spin from a ferromagnetic start, then relaxed each glass's atoms and volume at 0 K. So fast a quench leaves more disorder than a real glass has, and the composition may really crystallise or unmix.", "cell": "Number 1 of 4. One cell's values scatter about the glass's.", "atoms_in_the_cell": {"Co": 52, "Fe": 12, "Hf": 18, "Ni": 17}, "structure": {"method": "A learned potential's quench, relaxed in r²SCAN by VASP.", "cubic_cell_side_angstrom": 10.805, "positions_angstrom": {"Co": [[5.24, 7.34, 8.93], [6.84, 2.48, 3.05], [8.01, 6.8, 1.92], [3.17, 8.02, 8.35], [7.05, 1.39, 9.56], [1.89, 5.54, 8.77], [10.42, 3.28, 4.88], [8.92, 8.92, 1.74], [7.89, 2.49, 5.33], [1.06, 1.99, 6.57], [6.74, 8.62, 3.63], [5.17, 10.78, 0.32], [2.95, 5.52, 2.77], [10.33, 6.02, 5.19], [8.39, 5.47, 10.69], [1.23, 1.56, 4.07], [2.0, 6.3, 4.92], [0.8, 4.78, 3.49], [2.92, 1.52, 0.22], [10.03, 7.3, 9.0], [2.52, 3.68, 10.12], [3.61, 10.28, 7.31], [9.64, 2.94, 7.09], [9.93, 1.14, 5.66], [1.28, 0.84, 1.83], [2.72, 3.43, 7.59], [6.57, 3.85, 10.16], [8.42, 4.93, 6.1], [2.61, 8.48, 6.06], [3.51, 6.22, 0.07], [9.42, 7.54, 6.66], [2.83, 10.0, 1.08], [0.57, 3.4, 8.62], [8.69, 9.29, 8.28], [1.89, 1.4, 8.74], [1.02, 0.01, 10.4], [7.25, 6.65, 4.99], [8.12, 0.58, 7.23], [0.49, 8.33, 5.22], [0.44, 2.66, 0.09], [10.01, 9.35, 10.27], [3.39, 1.46, 6.15], [5.75, 2.2, 0.92], [8.99, 8.1, 4.26], [7.63, 0.2, 4.84], [2.74, 7.76, 1.84], [4.42, 4.14, 0.7], [5.36, 1.97, 4.73], [9.09, 1.75, 3.43], [0.97, 6.95, 7.15], [10.05, 4.85, 1.43], [5.94, 5.44, 6.67]], "Fe": [[3.55, 7.82, 4.03], [3.21, 10.16, 9.56], [3.23, 5.79, 6.79], [4.64, 9.37, 2.42], [1.54, 5.23, 0.93], [4.43, 8.39, 0.04], [7.44, 9.0, 6.1], [9.96, 5.27, 7.8], [1.72, 10.65, 5.57], [0.01, 2.87, 2.4], [0.95, 4.55, 6.4], [4.83, 3.8, 2.98]], "Hf": [[10.33, 10.29, 3.54], [8.47, 2.65, 0.89], [9.79, 1.1, 9.08], [4.66, 4.9, 8.89], [7.14, 0.06, 2.24], [5.38, 6.58, 2.42], [8.68, 4.69, 3.5], [0.72, 9.54, 7.86], [7.13, 3.25, 7.7], [3.88, 1.17, 2.7], [0.31, 7.16, 2.85], [2.79, 3.57, 4.74], [4.93, 10.24, 4.97], [4.53, 1.8, 8.99], [1.52, 7.79, 10.3], [6.05, 9.74, 8.69], [7.55, 6.55, 8.24], [5.12, 7.69, 6.39]], "Ni": [[4.49, 5.63, 4.72], [7.99, 7.91, 10.3], [9.82, 0.47, 1.1], [2.38, 3.17, 2.01], [6.41, 4.28, 4.69], [7.9, 10.34, 10.61], [9.63, 9.79, 6.05], [9.03, 3.58, 9.42], [6.13, 6.22, 0.0], [6.77, 4.53, 1.66], [5.85, 1.03, 6.91], [10.05, 7.14, 0.56], [2.19, 9.71, 3.42], [10.71, 5.18, 10.05], [6.5, 8.64, 1.09], [0.59, 9.27, 1.44], [4.82, 3.42, 6.52]]}}, "density": {"method": "The volume that VASP's r²SCAN gave after the learned potential's quench.", "known_error": "Against 31 measured amorphous metals it was 3% high on average, and its root-mean-square error in a change was 9%.", "g_per_cm3": 10.5}}